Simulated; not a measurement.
{"formula": "YCoF5", "space_group": "C2/c", "property": "band gap and magnetic moments under pressure", "method": {"name": "r²SCAN+U (U = 2.3 eV on Co), from cells of slightly less and more volume with the shape and atoms relaxed, at 0 K", "program": "dft", "known_error": "In our tests of r²SCAN on nine mostly stiff crystals without moments, the gap's dE/d ln V was on average 1.0 eV from the measured one and its dE/dP 7 meV per GPa, though a soft crystal's error per GPa can be many times that, and those tests say nothing of a magnet's slopes."}, "notes": ["The remaining notes are on the crystal's structure and ground state.", "In our tests on five chlorides and bromides, the gap in r²SCAN with a U was up to 1.5 eV too narrow. We have tested no fluoride, whose gap may be several eV too narrow.", "r²SCAN+U can choose the wrong magnetic order, or give one to a crystal that really has none."], "caution": "Some of these results are doubtful; see the notes after them.", "structure": {"cell": {"a": 8.975, "b": 6.667, "c": 7.509, "beta": 114.11}, "sites": [["Y", "4e", 0, 0.4467, 0.25], ["Co", "4a", 0, 0, 0], ["F", "4e", 0, 0.1119, 0.25], ["F", "8f", 0.0101, 0.3136, 0.9653], ["F", "8f", 0.2403, 0.0274, 0.6264]], "relaxed_in": "r²SCAN+U (U = 2.3 eV on Co)", "starting_structure": "a calculated one from the Alexandria database"}, "values": {"gap_slope_with_pressure_meV_per_GPa": -11.0, "gap_slope_with_log_volume_eV": 1.04, "least_direct_gap_slope_with_log_volume_eV": 0.99, "log_moment_slope_with_log_volume": 0.02, "hydrostatic_bulk_modulus_GPa": 95.1}, "ground_state": {"method": "r²SCAN+U", "program": "dft", "energy_above_hull_meV_per_atom": 67, "band_gap_eV": 3.97, "magnetic_order": "antiferromagnetic"}, "notes_on_the_results": {"notes": ["With 2% less and more volume (steps of 0.02 in ln V), and the shape and atoms relaxed, in the same magnetic order, the pressure changes by +1.96 and −1.84 GPa, which is a bulk modulus of 95.1 GPa. Each 1% of volume changes a by 0.32%, b by 0.38% and c by 0.35%, and the angles too.", "The r²SCAN+U gap changes by −20 meV when squeezed and by +21 meV when stretched, so dE/d ln V is 1.04 eV and dE/dP is −11.0 meV per GPa.", "The least direct gap changes by −20 meV when squeezed and by +20 meV when stretched, so its dE/d ln V is 0.99 eV and its dE/dP is −10.5 meV per GPa.", "The integral of the spin density's size, which is 0.43 μB per atom, changes by −0.04% when squeezed and by +0.04% when stretched, so d ln m/d ln V is 0.02.", "A slope of under 1 eV in the volume is within the method's error, so even its sign is unsure."]}, "run_times": {"this_property": ["r²SCAN+U relaxation in a fixed cell, 9 runs (14 atoms, 192 k-points, spin-polarised): from 43 s (3 steps) to 91 s (4 steps) on 16 vCPUs (AMD EPYC), summing to 9.1 min.", "r²SCAN+U single point with band energies, 3 runs (14 atoms, 192 k-points, spin-polarised): from 26 s (bands at 68 k-points) to 34 s (bands at 96 k-points) on 16 vCPUs (AMD EPYC), summing to 89 s.", "Together these used 2.8 vCPU-hours."]}}